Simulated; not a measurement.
{"formula": "Sc7GaI12", "space_group": "R-3", "property": "electric field gradients and quadrupole couplings", "method": {"name": "r²SCAN+rVV10", "program": "dft", "known_error": "In our tests on 74 crystals, none a known magnet or with a U, 83 quadrupole couplings lay typically 10% from the measured ones, but small ones can be far off, and in four salts with nearly degenerate d orbitals Fe's Mössbauer splittings were mostly 1.6 to 3 times too large."}, "notes": ["The gradients are for atoms at rest. Vzz is the tensor's principal value of largest size. A coupling is the size of eQVzz/h, for the isotope's tabulated quadrupole moment Q (Stone, IAEA, INDC(NDS)-0833, 2021). A site's number counts its element's sites in the structure's order.", "Spin–orbit coupling is left out, which can move the gradients at and beside I. In our tests it moved some heavy elements' by next to nothing, and Bi's in Bi₂Se₃ by over half.", "The remaining notes are on the crystal's structure and ground state.", "Without a U, the gap in r²SCAN+rVV10 of a compound with moments on an open d shell can be several times too narrow.", "r²SCAN+rVV10 can choose the wrong magnetic order, or give one to a crystal that really has none."], "caution": "Some of these results are doubtful; see the notes after them.", "values": {"sites": {"Sc1": {"Vzz_1e21_V_per_m2": -3.31, "asymmetry": 0.27, "isotope": "45Sc", "quadrupole_coupling_size_MHz": 17.6, "highest_NQR_line_MHz": 3.75}, "Sc2": {"Vzz_1e21_V_per_m2": -2.45, "asymmetry": 0.59, "isotope": "45Sc", "quadrupole_coupling_size_MHz": 13.0, "highest_NQR_line_MHz": 2.69}, "Ga": {"Vzz_1e21_V_per_m2": -0.159, "asymmetry": 0.21, "isotope": "69Ga", "quadrupole_coupling_size_MHz": 0.657, "highest_NQR_line_MHz": 0.331}, "I1": {"Vzz_1e21_V_per_m2": -22.9, "asymmetry": 0.84, "Vzz_axis": "at 89° to its shortest bond (to Sc)", "isotope": "127I", "quadrupole_coupling_size_MHz": 380, "highest_NQR_line_MHz": 103}, "I2": {"Vzz_1e21_V_per_m2": 2.56, "asymmetry": 0.31, "isotope": "127I", "quadrupole_coupling_size_MHz": 42.6, "highest_NQR_line_MHz": 12.6}}}, "structure": {"cell": {"a": 14.91, "c": 10.051}, "sites": [["Sc", "3a", 0, 0, 0], ["Sc", "18f", 0.0459, 0.1611, 0.3523], ["Ga", "3b", 0, 0, 0.5], ["I", "18f", 0.0223, 0.5866, 0.1628], ["I", "18f", 0.0522, 0.1817, 0.8343]], "relaxed_in": "r²SCAN+rVV10", "starting_structure": "a guess, made by putting other elements into another crystal's structure, and relaxing or resizing it with learned potentials"}, "ground_state": {"method": "r²SCAN+rVV10", "program": "dft", "energy_above_hull_meV_per_atom": 0, "magnetic_order": "antiferromagnetic", "kind_of_order_is_decided_in_this_method": false}, "notes_on_the_results": {"notes": ["By Löwdin's projections, I1's p orbital along the axis of Vzz holds 1.90 electrons, and the two across it 1.75 each on average; I2's p orbital along the axis of Vzz holds 1.76 electrons, and the two across it 1.78 each on average. These counts move charge from anions to cations, so they compare only between sites with like neighbours, and to about 0.03 electron. In our tests an imbalance of under 0.2 electron followed the gradient poorly.", "The gradients are those of the magnetic state, whose order, uneven filling of the orbitals or slight distortion can give a site a gradient or an asymmetry that the structure's symmetry forbids. Where it makes a site's atoms differ, the largest is given. Vzz runs from +2.45 to +2.56 at I2. An NQR line leaves out the hyperfine field of that order, which would split it.", "Where the asymmetry is near 1, Vzz's sign and axis say little.", "The remaining notes are on the crystal's structure and ground state.", "The magnetic order is undecided, since the lowest states are too close to rank with confidence.", "The ground state's band edges weren't searched for again with spin–orbit coupling, so its gap with that may be too wide."]}, "run_times": {"this_property": ["r²SCAN+rVV10 single point with electric field gradients, 2 runs (40 atoms, spin-polarised): 12 min (48 k-points) and 36 min (80 k-points) on 16 vCPUs (AMD EPYC).", "r²SCAN+rVV10 single point (40 atoms, 80 k-points, spin-polarised): 40 min on 16 vCPUs (AMD EPYC).", "Together these used 23 vCPU-hours."]}}